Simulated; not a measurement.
{"formula": "BeSO4", "space_group": "I-4", "property": "relaxed structure and ground state", "method": {"name": "BEEF-vdW", "program": "VASP 6.6.1", "in_general": "The crystal is relaxed with density functional theory in VASP, a plane-wave PAW code, using BEEF-vdW, a nonlocal van der Waals functional that was trained on molecules, solids and surfaces, with spin. DFT starts from a learned potential's guess (PET-MAD or PET-OMat) where that lies near the starting structure, and from the starting structure too where the guess goes far. A few collinear magnetic orders are tried wherever a moment survives, and the relaxation keeps the starting symmetry unless such an order lowers it. All this is at 0 K, for perfectly ordered crystals, without zero-point energy, spin–orbit coupling or a Hubbard U. VASP gives the energies, forces and stresses, and our own optimiser moves the atoms and the cell, with the stress corrected for the finite cutoff."}, "structure": {"cell": {"a": 4.555, "c": 6.998}, "sites": [["Be", "2a", 0, 0, 0], ["S", "2c", 0, 0.5, 0.25], ["O", "8g", 0.1353, 0.2676, 0.1306]], "relaxed_in": "BEEF-vdW", "starting_structure": "a measured one from the Crystallography Open Database", "before_relaxation": {"space_group": "I-4", "cell": {"a": 4.49, "c": 6.9}, "sites": [["Be", "2a", 0, 0, 0], ["S", "2c", 0, 0.5, 0.25], ["O", "8g", 0.128, 0.266, 0.12]]}}, "values": {"volume_Å3_per_atom": 12.1, "density_g_per_cm3": 2.4, "formation_energy_eV_per_atom": -1.79, "band_gap_eV": 6.98, "least_direct_gap_eV": 7.15, "magnetic_order": "none"}, "measured": ["Measured at an unlisted temperature: a = 4.490 Å and c = 6.900 Å (Tschermaks Mineralogische und Petrographische Mitteilungen 5, 227, 1955; COD 1528540). The relaxed volume is 4.4% larger. In the measured cell, the relaxed fractional coordinates put every atom within 0.08 Å of its measured place. One Be atom's 4 nearest O in the measured crystal lie at a mean of 1.56 Å, and in the relaxed one the same atoms lie at a mean of 1.64 Å. Either the calculation or the measurement may be at fault, since published coordinates are often much less sure than the cell."], "notes_on_the_results": {"notes": ["Relaxed BeSO₄: space group I-4, 6 atoms in the primitive cell, 12.10 Å³ per atom, 2.40 g/cm³", "Neighbours: Be has 4 O at 1.64 Å [BeO₄ tetrahedron]. S has 4 O at 1.48 Å. O has 1 S at 1.48 Å and 1 Be at 1.64 Å.", "Formation energy: −1.790 eV per atom, from hcp Be (space group P6_3/mmc), orthorhombic S₈ (space group Fddd) and O₂ molecules.", "Magnetism: no moments survive from a start with parallel spins.", "Band gap (BEEF-vdW): 6.98 eV, indirect, from the zone-boundary point k = (0.5, 0, 0.5) to Γ. The least direct gap is 7.15 eV, at Γ. Here k is in the reciprocal axes of the conventional cell."]}, "run_times": {"this_calculation": ["VASP, BEEF-vdW single point, 2 runs (6 atoms): 20 s (4×4×4 k-mesh, spin-polarised, light settings) and 29 s (300 k-points) on 16 vCPUs (AMD EPYC).", "The learned potential PET-OMat, finite-difference Hessian to precondition DFT's relaxation (6 atoms): 9 s on 4 vCPUs (AMD EPYC).", "VASP, BEEF-vdW relaxation (6 atoms, 4×4×4 k-mesh, 4 steps): 69 s on 16 vCPUs (AMD EPYC).", "VASP, BEEF-vdW single point with band energies (6 atoms, 5×5×5 k-mesh, bands at 154 k-points): 41 s on 16 vCPUs (Intel Xeon).", "Together these used 43 vCPU-minutes."]}}